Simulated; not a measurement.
{"formula": "Na2Cr2TiTe6", "space_group": "C2/m", "property": "band gap", "method": {"name": "HSE06, without phonons or spin–orbit coupling", "program": "dft", "known_error": "In our tests on 44 magnetic insulators of 3d metals, HSE06 missed the measured gap, mostly an edge of absorption, by 0.7 eV on average, and was usually too wide."}, "notes": ["The least direct gap is taken within one spin.", "Spin–orbit coupling, which is left out, may narrow or close this gap.", "In our tests on 257 tellurides, it took 0.2 eV off the gap in the median, and up to 0.6.", "HSE06's band edges were sought on its k-mesh, at points where the ground state's bands lie at or near their edges, and where its own levels pointed to a narrower gap. So a place that symmetry doesn't fix is usually taken from those bands, and is only rough.", "HSE06 can open a false gap in a magnetic chalcogenide, pnictide or intermetallic compound of V, Cr, Fe, Co or Ni that is really a metal, or make a real gap far too wide: in one of our tests three times the measured one.", "HSE06 with spin–orbit coupling isn't set up here for magnets.", "Coordinates of k are in the reciprocal axes of the conventional cell.", "The remaining notes are on the crystal's structure and ground state.", "r²SCAN+rVV10 can give a metal moments that are too large, or that the real one lacks, and can choose the wrong order."], "caution": "The crystal's structure or ground state is in some doubt; see the notes after the results.", "values": {"band_gap_eV": 0.22, "gap_type": "indirect", "valence_top_at": "Γ", "conduction_bottom_at": "near k = (0, 0.5, 0)", "least_direct_gap_eV": 0.47, "least_direct_gap_at": "Γ", "band_gap_with_spin_orbit_eV": null}, "structure": {"cell": {"a": 6.862, "b": 11.856, "c": 7.83, "beta": 106.83}, "sites": [["Na", "4g", 0, 0.1646, 0], ["Cr", "4h", 0, 0.3317, 0.5], ["Ti", "2c", 0, 0, 0.5], ["Te", "4i", 0.2701, 0, 0.2925], ["Te", "8j", 0.239, 0.1675, 0.7082]], "relaxed_in": "r²SCAN+rVV10", "starting_structure": "a calculated one from the Alexandria database"}, "ground_state": {"method": "r²SCAN+rVV10", "program": "dft", "energy_above_hull_meV_per_atom": 34, "band_gap_eV": 0.0, "band_gap_with_spin_orbit_eV": 0.0, "magnetic_order": "ferromagnetic", "kind_of_order_is_decided_in_this_method": false}, "notes_on_the_results": {"notes": ["At their nearest, the two edges' k-points lie 0.26 Å⁻¹ apart.", "Both edges belong to the majority spin.", "The remaining notes are on the crystal's structure and ground state.", "The magnetic order is undecided, since the lowest states are too close to rank with confidence.", "The ground state's bands, in r²SCAN+rVV10, touch or overlap only slightly, and that functional can close a real gap.", "Spin–orbit coupling takes the ground state's density of states at the Fermi level from 0.11 to 0.16 per eV per atom."]}, "run_times": {"this_property": ["HSE06 single point with band energies, 3 runs (11 atoms, 48 k-points, spin-polarised): from 39 s (bands at 5 k-points) to 2.8 min (bands at 4 k-points) on 16 vCPUs, summing to 4.6 min.", "PBEsol+U single point, 6 runs (11 atoms, 12 k-points, spin-polarised): 10 to 15 s each on 4 vCPUs (Intel Xeon), summing to 78 s.", "PBEsol+U search for the lowest filling of the orbitals (11 atoms, 12 k-points, spin-polarised, light settings): 4.3 min on 4 vCPUs (Intel Xeon).", "Together these used 96 vCPU-minutes."]}}